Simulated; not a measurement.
{"formula": "BaCoNb2O8", "space_group": "P-1", "property": "refractive index and optical absorption", "method": {"name": "r²SCAN+U by independent particles, moved to HSE06's gap, without excitons, local fields, phonons or spin–orbit coupling", "program": "dft", "known_error": "We have no test on magnets, and in our tests on 54 other crystals with direct gaps over 1.2 eV, it missed the refractive index measured below the gap by 3% on average."}, "notes": ["In a magnet one shift for all transitions is crude, and those within an ion's own shell, which colour many such crystals, are missing.", "The onsets share the error of HSE06's gap. In our tests on 44 magnetic insulators of 3d metals, HSE06 missed the measured gap, mostly an edge of absorption, by 0.7 eV on average, and was usually too wide.", "The remaining notes are on the crystal's structure and ground state.", "In our tests on oxides, the gap in r²SCAN with a U missed measured ones by 0.5 eV on average, and was about as often too wide as too narrow.", "r²SCAN+U can choose the wrong magnetic order, or give one to a crystal that really has none."], "caution": "The crystal's structure or ground state is in some doubt; see the notes after the results.", "values": {"refractive_index_at_long_wavelengths": 2.13, "electronic_permittivity": 4.56, "refractive_index_at_589_nm": 2.25, "refractive_index_at_589_nm_by_polarisation": {"at 20° from a": 2.12, "at 21° from c": 2.23, "at 31° from b": 2.4}, "birefringence_at_long_wavelengths": 0.21, "birefringence_at_589_nm": 0.281, "abbe_number": 11, "onset_of_direct_absorption_at_1_per_μm_eV": 3.08, "onset_above_band_gap_eV": 0.06, "onset_of_direct_absorption_at_10_per_μm_eV": 3.17, "direct_absorption_at_589_nm_per_μm": 0, "efficiency_of_an_ideal_solar_cell_0.5_μm_thick_by_direct_absorption_percent": 3.8}, "structure": {"cell": {"a": 4.931, "b": 5.415, "c": 7.437, "alpha": 81.2, "beta": 84.14, "gamma": 63.69}, "sites": [["Ba", "1a", 0, 0, 0], ["Co", "1b", 0, 0, 0.5], ["Nb", "2i", 0.2728, 0.4334, 0.6568], ["O", "2i", 0.0208, 0.2562, 0.6357], ["O", "2i", 0.0503, 0.208, 0.2929], ["O", "2i", 0.4089, 0.7445, 0.5296], ["O", "2i", 0.4096, 0.2982, 0.8791]], "relaxed_in": "r²SCAN+U (U = 2.3 eV on Co)", "starting_structure": "a calculated one from the Alexandria database"}, "ground_state": {"method": "r²SCAN+U", "program": "dft", "energy_above_hull_meV_per_atom": 147, "magnetic_order": "antiferromagnetic", "kind_of_order_is_decided_in_this_method": false}, "notes_on_the_results": {"notes": ["Every transition is moved up by 1.18 eV, which makes the least direct gap 3.02 eV, as in HSE06. That is also its band gap, to within 0.02 eV.", "The transition across r²SCAN+U's least direct gap is forbidden or nearly so: its Kane energy 2|p|²/m is under 0.01 eV. The first transition at that point whose mean Kane energy is 1 eV or more lies 1.51 eV higher.", "Some polarisation reaches 1 per μm at 3.07 eV, and at 3.20 eV all of them do, a spread of 0.13 eV. The first polarisation lies at 49° from b and the last at 57° from b, 90° apart.", "Up to 10 eV, the mean ε₂, smoothed by 0.1 eV, has peaks of 2.7 at 3.4 eV, 3.3 at 4.4 eV, 3.4 at 6.3 eV and 4.7 at 7.4 eV.", "Sunlight (AM1.5G) offers 1.8 mA/cm² above the band gap of 3.01 eV, of which a film 500 nm thick on a mirror, with no reflection at its front, absorbs 1.5. With only the radiative loss of a perfect absorber with that gap, a film's efficiency would be 3.8%.", "The remaining notes are on the crystal's structure and ground state.", "The magnetic order is undecided, since the lowest states are too close to rank with confidence.", "The gap depends on the order: in r²SCAN+U and on the same k-points, another state, with a net moment of 1.0 μB per formula unit, has a gap that is 0.12 eV narrower."]}, "run_times": {"this_property": ["HSE06 single point with band energies (24 atoms, 36 k-points, bands at 7 k-points, spin-polarised): 2.9 min on 16 vCPUs (AMD EPYC).", "r²SCAN+U single point with independent-particle optics (24 atoms, 140 k-points, 216 bands, k·p interpolation between the k-points, spin-polarised): 2.9 min on 16 vCPUs (AMD EPYC).", "r²SCAN+U single point with independent-particle optics (24 atoms, 140 k-points, 1 k-point for the optics, 75 empty bands, spin-polarised): 95 s on 16 vCPUs (AMD EPYC).", "Together these used 1.9 vCPU-hours."]}}